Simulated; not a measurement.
{"material": "amorphous As₃₀Si₁₄Ge₅Se₅₁", "family": "selector and phase-change alloys", "design": {"base": "Se", "second": "Si", "second_percent": 14, "third": "As", "third_percent": 30, "fourth": "Ge", "fourth_percent": 5}, "nominal_atomic_percent": {"As": 30.0, "Ge": 5.0, "Se": 51.0, "Si": 14.0}, "method": "One cell of this glass, which learned potentials quenched from the melt and DFT then relaxed. One cell's values scatter about the glass's. The melts were cooled under a load, which was chosen to bring six trial glasses near their measured densities. So fast a quench leaves more disorder than a real glass has, and the composition may really crystallise or unmix. VASP then calculated the cells in r²SCAN+rVV10 at one k-point, without spin. A cell counts as relaxed if no force is over 0.15 eV/Å. A learned potential proposes how the ions follow a strain or a field, and directions in which it slides are pinned. That can leave one cell's modulus a fifth too high. The moduli are Voigt's averages, an upper bound. Neighbours are counted within 0.4 Å of the sum of their covalent radii but not across four-membered rings, and their means are over the atoms. The mean bond length averages each kind of bond's median. The formation energy is from the elements' crystals and molecules, whose runs had their own cutoff and k-meshes, with no correction. The electrons' responses are plain r²SCAN's. The spectrum is of independent electrons on a finer mesh, with the empty bands raised by HSE06's shift. Tauc's line is fitted where α is 100,000 to 400,000 per cm. The index is at 1550 nm, from that spectrum alone. The index leaves out the defects' absorption, below the Tauc gap or under 0.25 eV in r²SCAN. A nearly gapless cell's index can be a fifth from the others'.", "check_against_measurements": {"summary": "Against measurements on chalcogenide films and glasses, this method's mean error, and its root-mean-square error in a change, were: density 3% low and 4% (32 cases, and 1 with no value); Young's modulus 14% low and 20% (32 cases); index 7% high and 11% (18 cases); dielectric constant κ 4% high and 24% (8 cases, and 2 with no value); Tauc gap 22% low and 29% (27 cases). Over amorphous materials of all sorts, they were 1% high and 2% for 50 bond lengths, and 1% high and 13% for 53 coordination numbers. Between like materials the Tauc gap did no better than predicting no change. There were too few cases to judge dielectric constant κ. No formation energy or thermal conductivity was compared.", "properties": {"density": {"bar": "met", "least_change_taken_as_resolved": "10%"}, "Young's modulus": {"bar": "missed, with an error in a change of 20%, against a bar of 13% and 44% for predicting no change", "least_change_taken_as_resolved": "22%"}, "refractive index": {"bar": "missed, with an error in a change of 11%, against a bar of 3.5% and 22% for predicting no change", "least_change_taken_as_resolved": "13%"}, "mean bond length": {"bar": "missed, with an error in a change of 2.7% among films, against a bar of 2% and 22% for predicting no change", "least_change_taken_as_resolved": "4%"}, "mean coordination number": {"bar": "missed, with an error in a change of 13% (15% among films), against a bar of 10% and 69% for predicting no change", "least_change_taken_as_resolved": "17%"}}, "failed": {"Tauc gap, between like materials": "an error in a change of 29%, against a bar of 9% and 24% for predicting no change"}}, "atoms_in_the_cell": {"As": 30, "Ge": 5, "Se": 51, "Si": 14}, "density_g_per_cm3": 3.923, "youngs_modulus_gpa": 15.105, "mean_coordination": 2.7, "mean_bond_length_angstrom": 2.387, "formation_energy_ev_per_atom": -0.167, "static_dielectric_constant": 8.14, "refractive_index": 2.598, "tauc_gap_ev": 1.567, "bulk_modulus_gpa": 11.842, "shear_modulus_gpa": 5.867, "electronic_dielectric_constant": 6.366, "hse06_gap_between_levels_at_gamma_ev": 1.15, "failures": [], "structure_from_the_learned_potential": {"cubic_cell_side_angstrom": 14.369, "positions_angstrom": {"As": [[9.688, 3.836, 11.43], [4.843, 3.127, 5.1], [0.982, 2.341, 11.768], [6.268, 2.689, 11.165], [1.79, 2.763, 3.697], [5.832, 9.05, 9.48], [7.482, 4.044, 9.488], [9.912, 1.73, 9.325], [8.371, 2.048, 12.42], [13.626, 2.047, 5.872], [7.215, 3.756, 5.03], [14.036, 6.964, 10.554], [12.02, 3.907, 12.127], [3.371, 8.77, 4.791], [7.154, 9.982, 11.333], [5.735, 5.144, 8.116], [8.77, 0.156, 10.832], [4.984, 12.509, 13.083], [4.206, 5.304, 4.043], [12.098, 5.368, 10.097], [4.302, 7.328, 12.976], [7.796, 2.082, 8.055], [4.226, 11.481, 0.849], [13.714, 3.36, 3.739], [1.277, 1.58, 0.531], [3.838, 7.941, 10.607], [6.641, 5.679, 3.522], [10.098, 11.802, 0.908], [6.578, 0.667, 9.722], [13.057, 2.087, 10.81]], "Ge": [[2.084, 4.723, 9.973], [12.552, 13.583, 0.132], [6.557, 8.291, 12.988], [13.522, 12.365, 12.565], [9.167, 8.958, 10.397]], "Se": [[1.034, 6.355, 8.64], [6.196, 4.944, 1.257], [11.945, 12.079, 10.817], [1.984, 9.877, 7.632], [2.133, 5.618, 1.231], [1.668, 1.903, 5.935], [4.44, 5.576, 10.214], [9.9, 1.188, 4.553], [10.475, 5.212, 4.125], [6.321, 0.171, 5.326], [9.758, 10.43, 8.571], [1.234, 4.753, 12.163], [7.213, 12.911, 13.814], [0.038, 5.544, 4.551], [7.302, 1.415, 1.866], [11.799, 7.892, 6.48], [7.696, 8.462, 0.719], [14.024, 13.004, 7.684], [13.252, 3.586, 8.957], [4.445, 8.371, 2.648], [10.264, 13.933, 14.108], [13.05, 0.307, 4.317], [5.005, 11.301, 9.219], [10.979, 11.94, 5.494], [12.299, 12.099, 1.961], [4.39, 3.281, 7.455], [4.12, 0.376, 13.312], [1.905, 12.152, 0.701], [10.742, 8.646, 12.162], [11.082, 0.058, 7.948], [0.194, 11.312, 4.67], [13.005, 5.598, 1.041], [4.965, 13.037, 2.506], [1.08, 13.496, 11.686], [3.213, 12.986, 6.482], [0.637, 8.549, 2.492], [1.811, 0.613, 2.647], [2.271, 2.383, 9.698], [3.714, 6.659, 5.953], [9.021, 7.01, 9.033], [13.215, 8.929, 9.371], [2.672, 8.872, 13.775], [7.771, 13.145, 6.623], [7.465, 6.137, 12.388], [5.296, 9.93, 5.716], [8.591, 12.244, 2.777], [8.47, 8.245, 5.541], [10.981, 8.353, 2.684], [9.854, 5.222, 0.43], [13.241, 1.47, 0.367], [13.92, 10.064, 13.0]], "Si": [[2.553, 7.862, 1.46], [7.699, 1.592, 4.119], [10.433, 7.429, 4.715], [12.434, 9.895, 11.274], [0.299, 6.291, 2.43], [9.776, 8.447, 7.419], [3.968, 10.971, 7.23], [9.881, 13.884, 6.112], [1.267, 11.8, 6.619], [13.107, 12.801, 5.598], [7.815, 6.216, 0.283], [7.025, 13.491, 1.682], [2.027, 14.002, 13.722], [11.064, 6.142, 2.114]]}}, "structure_relaxed_by_dft": {"cubic_cell_side_angstrom": 14.384, "positions_angstrom": {"As": [[9.911, 4.315, 11.052], [4.594, 3.132, 5.127], [1.059, 2.524, 11.975], [6.677, 2.423, 11.368], [1.652, 2.605, 3.901], [5.818, 9.001, 9.474], [7.365, 3.983, 9.573], [10.446, 2.603, 9.218], [8.901, 2.609, 12.546], [13.41, 1.939, 6.01], [7.028, 3.536, 5.169], [14.29, 7.252, 10.384], [12.246, 4.252, 11.867], [3.368, 8.813, 4.707], [7.153, 9.937, 11.315], [5.628, 5.035, 8.165], [9.962, 0.927, 11.008], [4.898, 12.621, 12.951], [4.299, 5.373, 4.014], [12.506, 5.555, 9.77], [4.292, 7.261, 12.999], [8.199, 2.087, 8.235], [4.159, 11.386, 0.625], [13.583, 3.256, 3.876], [1.167, 1.53, 0.699], [3.858, 7.811, 10.621], [6.779, 5.572, 3.71], [10.006, 11.75, 0.936], [7.672, 0.482, 10.069], [13.283, 2.302, 10.669]], "Ge": [[1.909, 4.645, 9.803], [12.435, 13.611, 0.172], [6.539, 8.267, 13.002], [13.429, 12.442, 12.615], [9.181, 8.926, 10.348]], "Se": [[1.316, 6.665, 8.514], [6.425, 4.864, 1.412], [11.836, 12.155, 10.867], [1.888, 9.819, 7.456], [2.152, 5.499, 1.322], [1.459, 1.702, 6.123], [4.412, 5.445, 10.241], [9.756, 1.035, 4.533], [10.383, 5.211, 4.013], [6.192, 14.227, 5.118], [9.761, 10.416, 8.544], [1.312, 4.942, 12.108], [7.104, 13.062, 13.716], [14.37, 5.44, 4.665], [7.107, 1.34, 1.902], [11.783, 7.777, 6.487], [7.682, 8.491, 0.714], [13.839, 12.896, 7.679], [13.986, 3.801, 8.892], [4.46, 8.357, 2.565], [10.127, 13.897, 14.176], [12.871, 0.265, 4.376], [4.849, 11.206, 9.244], [10.799, 11.822, 5.411], [12.216, 12.073, 1.967], [4.029, 3.377, 7.453], [4.009, 0.422, 13.394], [1.849, 12.076, 0.664], [10.762, 8.636, 12.102], [10.789, 14.222, 8.061], [0.046, 11.334, 4.61], [13.1, 5.462, 1.112], [4.836, 12.857, 2.389], [0.958, 13.636, 11.777], [3.079, 12.982, 6.521], [0.661, 8.434, 2.606], [1.673, 0.472, 2.769], [2.587, 2.305, 10.144], [3.699, 6.709, 5.894], [8.934, 7.002, 8.958], [13.233, 9.143, 9.281], [2.524, 8.701, 13.759], [7.587, 13.23, 6.753], [7.339, 6.046, 12.47], [5.275, 9.969, 5.706], [8.407, 12.135, 2.736], [8.496, 8.312, 5.463], [11.143, 8.353, 2.698], [10.021, 5.523, 0.2], [13.124, 1.463, 0.432], [13.889, 10.129, 12.968]], "Si": [[2.53, 7.762, 1.465], [7.555, 1.424, 4.159], [10.448, 7.417, 4.676], [12.407, 9.976, 11.236], [0.321, 6.17, 2.541], [9.761, 8.436, 7.375], [3.871, 10.951, 7.203], [9.749, 13.78, 6.18], [1.119, 11.793, 6.568], [12.889, 12.717, 5.604], [7.871, 6.239, 0.309], [6.893, 13.436, 1.634], [1.932, 14.023, 13.82], [11.136, 6.15, 2.068]]}}, "run_times": ["melt and quench on a learned NEP in LAMMPS, and an anneal on PET-MAD-S 1.6, 6 runs (100 atoms): 694 to 1,333 s each on 4 vCPUs (AMD EPYC, Intel Xeon).", "r²SCAN+rVV10 relaxation in VASP, 6 runs (100 atoms): 571 to 1,698 s each on 16 vCPUs (AMD EPYC).", "r²SCAN response to a field in VASP, 4 runs (100 atoms): 1,388 to 2,291 s each on 16 vCPUs (AMD EPYC, Intel Xeon).", "r²SCAN+rVV10 force constants in VASP, 4 runs (100 atoms): 496 to 1,439 s each on 16 vCPUs (AMD EPYC, Intel Xeon).", "r²SCAN+rVV10 elastic constants in VASP, 5 runs (100 atoms): 811 to 2,071 s each on 16 vCPUs (AMD EPYC, Intel Xeon).", "HSE06 levels in VASP, 4 runs (100 atoms): 172 to 275 s each on 16 vCPUs (AMD EPYC, Intel Xeon).", "r²SCAN optical spectrum in VASP, 4 runs (100 atoms): 398 to 1,081 s each on 16 vCPUs (AMD EPYC).", "r²SCAN+rVV10 elastic constants in VASP, with no result: 959 s on 16 vCPUs (AMD EPYC)."]}